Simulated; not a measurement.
{"material": "amorphous Al₇₃Si₂₂Ba₅ oxide", "family": "silicate glasses and oxynitrides", "design": {"base": "Al", "second": "Si", "second_percent": 22, "third": "Ba", "third_percent": 5, "fourth": null, "fourth_percent": 0, "nitrogen": 0}, "nominal_atomic_percent": {"Al": 28.24, "Ba": 1.93, "O": 61.32, "Si": 8.51}, "method": "One cell of this glass, which learned potentials quenched from the melt and DFT then relaxed. One cell's values scatter about the glass's. Springs kept the hot anions from pairing. So fast a quench leaves more disorder than a real glass has, and the composition may really crystallise or unmix. VASP then calculated the cells in r²SCAN+rVV10 at one k-point, without spin. A learned potential proposes how the ions follow a strain or a field, and directions in which it slides are pinned. That can leave one cell's modulus a fifth too high. The moduli are Voigt's averages, an upper bound. Neighbours are counted within 1.32 times the cation's usual distance to its three nearest anions, and their means are over the cations. The mean bond length averages each kind of bond's median. The formation energy is from the elements' crystals and molecules, with no correction. The electrons' responses are plain r²SCAN's. The spectrum is of independent electrons on a finer mesh, with the empty bands raised by HSE06's shift. Tauc's line is fitted where α is 30,000 to 200,000 per cm, and no gap is given where it ends well below the cells' lowest transitions. The index is at 633 nm, from ε∞ in a finite field, with that spectrum's dispersion.", "check_against_measurements": {"summary": "Against measurements on dense films and bulk glasses of oxides and oxynitrides, this method's mean error, and its root-mean-square error in a change, were: density 1% low and 5% (45 cases); Young's modulus 18% low and 21% (29 cases); index 1% high and 3% (34 cases); dielectric constant κ 3% low and 37% (76 cases); Tauc gap 13% low and 23% (31 cases, and 1 with no value). Over amorphous materials of all sorts, they were 1% high and 2% for 50 bond lengths, and 1% high and 13% for 53 coordination numbers. No formation energy or thermal conductivity was compared.", "properties": {"density": {"bar": "met", "least_change_taken_as_resolved": "12%"}, "Young's modulus": {"bar": "missed, with an error in a change of 21% (23% among films), against a bar of 11% and 64% for predicting no change", "least_change_taken_as_resolved": "26%"}, "refractive index": {"bar": "missed, with an error in a change of 4.1% among films, against a bar of 3.5% and 19% for predicting no change", "least_change_taken_as_resolved": "7%"}, "dielectric constant κ": {"bar": "missed, with an error in a change of 37% (45% among films), against a bar of 15% and 90% for predicting no change", "least_change_taken_as_resolved": "57%"}, "Tauc gap": {"bar": "missed, with an error in a change of 23%, against a bar of 9% and 39% for predicting no change", "least_change_taken_as_resolved": "26%"}, "mean bond length": {"bar": "missed, with an error in a change of 2.7% among films, against a bar of 2% and 22% for predicting no change", "least_change_taken_as_resolved": "4%"}, "mean coordination number": {"bar": "missed, with an error in a change of 13% (15% among films), against a bar of 10% and 69% for predicting no change", "least_change_taken_as_resolved": "17%"}}}, "atoms_in_the_cell": {"Al": 28, "Ba": 2, "O": 60, "Si": 8}, "density_g_per_cm3": 3.093, "youngs_modulus_gpa": 105.063, "mean_coordination": 4.421, "mean_bond_length_angstrom": 1.862, "formation_energy_ev_per_atom": -3.147, "static_dielectric_constant": 8.813, "refractive_index": 1.635, "tauc_gap_ev": 5.977, "bulk_modulus_gpa": 74.879, "shear_modulus_gpa": 41.489, "electronic_dielectric_constant": 2.634, "hse06_gap_between_levels_at_gamma_ev": 5.578, "failures": [], "structure_from_the_learned_potential": {"cubic_cell_side_angstrom": 10.601, "positions_angstrom": {"Al": [[8.677, 1.854, 10.117], [5.916, 9.86, 9.275], [0.562, 7.209, 3.144], [5.181, 5.704, 8.244], [0.364, 1.011, 5.178], [10.451, 3.78, 6.57], [3.258, 1.659, 4.362], [3.394, 6.115, 2.657], [9.596, 0.418, 2.084], [7.276, 9.593, 0.955], [3.481, 1.998, 9.523], [0.696, 3.406, 9.75], [0.682, 1.345, 8.239], [7.55, 2.541, 7.771], [4.997, 4.517, 5.069], [3.327, 3.12, 1.356], [5.754, 10.426, 3.355], [6.023, 1.737, 0.898], [6.714, 4.426, 10.533], [7.956, 3.873, 5.02], [8.488, 10.129, 7.728], [7.217, 2.852, 2.93], [3.535, 5.904, 10.483], [2.71, 7.555, 7.671], [7.852, 7.03, 9.698], [2.721, 9.707, 3.575], [6.918, 7.819, 6.913], [1.354, 9.67, 1.287]], "Ba": [[0.409, 3.681, 2.75], [7.722, 6.548, 2.898]], "O": [[6.826, 9.406, 7.774], [4.195, 0.2, 3.937], [10.288, 4.509, 0.01], [10.42, 5.512, 6.434], [7.594, 5.85, 0.322], [9.67, 0.529, 3.903], [10.404, 1.846, 9.728], [8.699, 0.19, 6.18], [0.612, 0.579, 1.548], [8.659, 7.74, 6.64], [3.105, 6.857, 6.137], [6.74, 6.667, 8.298], [3.976, 3.066, 5.352], [8.616, 3.958, 3.303], [2.239, 3.021, 10.5], [7.233, 8.568, 10.187], [0.338, 2.789, 5.198], [1.712, 6.04, 10.5], [4.706, 0.543, 8.746], [1.05, 7.764, 8.035], [10.292, 6.565, 1.702], [6.519, 3.398, 1.325], [2.3, 0.787, 8.807], [0.561, 0.501, 6.804], [8.036, 5.638, 5.341], [8.652, 1.721, 1.283], [5.244, 4.928, 6.714], [6.663, 0.378, 10.583], [3.816, 3.063, 8.19], [9.933, 7.141, 4.375], [3.666, 1.052, 6.497], [5.159, 4.955, 9.869], [5.676, 7.678, 5.704], [1.222, 8.816, 2.878], [8.207, 1.083, 8.551], [9.694, 9.484, 8.775], [8.7, 9.546, 1.842], [7.139, 9.978, 4.258], [9.78, 7.026, 9.747], [7.567, 3.234, 9.476], [3.15, 9.767, 1.661], [4.388, 2.022, 0.434], [3.708, 6.588, 8.79], [3.943, 7.216, 1.277], [4.484, 5.928, 4.092], [0.997, 8.795, 10.471], [6.322, 3.959, 4.142], [3.384, 9.157, 7.468], [6.067, 2.307, 6.932], [1.849, 0.508, 4.359], [7.688, 1.996, 4.531], [5.734, 9.207, 1.964], [6.221, 1.3, 2.552], [3.668, 8.257, 3.945], [2.935, 2.623, 2.93], [3.618, 4.837, 1.422], [8.657, 3.374, 6.667], [0.773, 3.207, 7.976], [1.796, 6.002, 3.237], [4.642, 9.007, 10.154]], "Si": [[4.483, 2.495, 6.853], [0.135, 6.063, 0.229], [3.45, 0.072, 7.792], [0.145, 8.364, 9.18], [9.347, 6.523, 5.774], [8.202, 0.481, 4.727], [4.335, 8.801, 1.078], [4.23, 7.294, 5.111]]}}, "structure_relaxed_by_dft": {"cubic_cell_side_angstrom": 10.594, "positions_angstrom": {"Al": [[8.672, 1.853, 10.116], [5.917, 9.853, 9.269], [0.558, 7.202, 3.137], [5.17, 5.692, 8.24], [0.364, 0.996, 5.181], [10.446, 3.771, 6.568], [3.252, 1.656, 4.371], [3.39, 6.105, 2.651], [9.606, 0.422, 2.086], [7.28, 9.592, 0.955], [3.476, 1.995, 9.52], [0.69, 3.402, 9.747], [0.673, 1.33, 8.242], [7.547, 2.543, 7.766], [4.995, 4.517, 5.06], [3.318, 3.113, 1.358], [5.752, 10.422, 3.358], [6.01, 1.736, 0.899], [6.712, 4.426, 10.525], [7.948, 3.873, 5.015], [8.478, 10.129, 7.725], [7.218, 2.855, 2.92], [3.529, 5.897, 10.477], [2.703, 7.545, 7.661], [7.844, 7.028, 9.688], [2.721, 9.707, 3.571], [6.913, 7.813, 6.907], [1.36, 9.662, 1.282]], "Ba": [[0.404, 3.658, 2.745], [7.716, 6.55, 2.878]], "O": [[6.821, 9.399, 7.77], [4.193, 0.207, 3.933], [10.267, 4.506, 0.008], [10.405, 5.503, 6.437], [7.593, 5.848, 0.319], [9.674, 0.529, 3.901], [10.396, 1.836, 9.732], [8.693, 0.201, 6.18], [0.631, 0.584, 1.553], [8.655, 7.74, 6.64], [3.096, 6.85, 6.127], [6.728, 6.661, 8.292], [3.974, 3.07, 5.346], [8.615, 3.969, 3.298], [2.231, 3.014, 10.497], [7.23, 8.566, 10.18], [0.338, 2.775, 5.202], [1.708, 6.038, 10.499], [4.706, 0.542, 8.741], [1.043, 7.757, 8.018], [10.272, 6.571, 1.7], [6.513, 3.397, 1.32], [2.299, 0.787, 8.802], [0.559, 0.479, 6.807], [8.024, 5.638, 5.336], [8.653, 1.722, 1.291], [5.236, 4.913, 6.712], [6.659, 0.384, 10.577], [3.811, 3.069, 8.192], [9.925, 7.133, 4.369], [3.662, 1.057, 6.488], [5.155, 4.956, 9.87], [5.665, 7.682, 5.705], [1.226, 8.808, 2.87], [8.202, 1.087, 8.549], [9.685, 9.485, 8.769], [8.714, 9.545, 1.833], [7.141, 9.971, 4.253], [9.77, 7.026, 9.736], [7.564, 3.235, 9.471], [3.152, 9.759, 1.654], [4.377, 2.016, 0.438], [3.697, 6.574, 8.778], [3.958, 7.203, 1.279], [4.479, 5.927, 4.085], [1.0, 8.793, 10.457], [6.314, 3.953, 4.132], [3.379, 9.147, 7.461], [6.067, 2.303, 6.924], [1.849, 0.499, 4.366], [7.697, 2.005, 4.52], [5.737, 9.205, 1.96], [6.224, 1.3, 2.551], [3.666, 8.26, 3.939], [2.929, 2.615, 2.936], [3.614, 4.829, 1.421], [8.651, 3.373, 6.662], [0.765, 3.19, 7.975], [1.792, 5.995, 3.229], [4.643, 8.994, 10.138]], "Si": [[4.48, 2.506, 6.851], [0.126, 6.06, 0.23], [3.448, 0.071, 7.784], [0.142, 8.36, 9.168], [9.34, 6.52, 5.771], [8.204, 0.488, 4.723], [4.341, 8.792, 1.073], [4.223, 7.292, 5.103]]}}, "run_times": ["melt and quench on the learned potential PET-MAD-S 1.6, 6 runs (98 to 101 atoms): 6,478 to 7,321 s each on 4 vCPUs (AMD EPYC).", "r²SCAN+rVV10 relaxation in VASP, 6 runs (98 to 101 atoms): 189 to 618 s each on 16 vCPUs (AMD EPYC, Intel Xeon).", "r²SCAN response to a field in VASP, 4 runs (98 to 101 atoms): 467 to 715 s each on 16 vCPUs (AMD EPYC, Intel Xeon).", "r²SCAN+rVV10 force constants in VASP, 4 runs (98 to 101 atoms): 343 to 617 s each on 16 vCPUs (AMD EPYC, Intel Xeon).", "r²SCAN+rVV10 elastic constants in VASP, 6 runs (98 to 101 atoms): 487 to 991 s each on 16 vCPUs (AMD EPYC).", "HSE06 levels in VASP, 4 runs (98 to 101 atoms): 101 to 199 s each on 16 vCPUs (AMD EPYC, Intel Xeon).", "r²SCAN optical spectrum in VASP, 4 runs (98 to 101 atoms): 273 to 651 s each on 16 vCPUs (AMD EPYC, Intel Xeon)."]}